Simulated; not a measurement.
{"formula": "TiCl3", "space_group": "P3_1", "property": "electric field gradients and quadrupole couplings", "method": {"name": "r²SCAN+U+rVV10 (U = 1.4 eV on Ti)", "program": "dft", "known_error": "In our tests on 74 crystals, none a known magnet or with a U, 83 quadrupole couplings lay typically 10% from the measured ones, but small ones can be far off, and in four salts with nearly degenerate d orbitals Fe's Mössbauer splittings were mostly 1.6 to 3 times too large."}, "notes": ["The gradients are for atoms at rest. Vzz is the tensor's principal value of largest size. A coupling is the size of eQVzz/h, for the isotope's tabulated quadrupole moment Q (Stone, IAEA, INDC(NDS)-0833, 2021). A site's number counts its element's sites in the structure's order.", "The gradients are those of the magnetic state, whose order, uneven filling of the orbitals or slight distortion can give a site a gradient or an asymmetry that the structure's symmetry forbids. Where it makes a site's atoms differ, the largest is given. An NQR line leaves out the hyperfine field of that order, which would split it.", "The remaining notes are on the crystal's structure and ground state.", "In our tests on five chlorides and bromides, the gap in r²SCAN with a U was up to 1.5 eV too narrow.", "r²SCAN+U+rVV10 can choose the wrong magnetic order, or give one to a crystal that really has none.", "A U can give moments to a compound with one d electron that really has none, as it does the metal SrVO₃, and VO₂, whose ions really pair.", "With a U, an order of the d orbitals can distort a crystal far more than it really does."], "caution": "The crystal's structure or ground state is in some doubt; see the notes after the results.", "structure": {"cell": {"a": 6.186, "c": 17.549}, "sites": [["Ti", "3a", 0.0941, 0.2122, 0], ["Ti", "3a", 0.1116, 0.5573, 0.3335], ["Cl", "3a", 0.0901, 0.2111, 0.2553], ["Cl", "3a", 0.1, 0.8698, 0.4137], ["Cl", "3a", 0.1206, 0.5402, 0.0782], ["Cl", "3a", 0.1399, 0.5805, 0.5888], ["Cl", "3a", 0.4173, 0.188, 0.079], ["Cl", "3a", 0.4283, 0.2302, 0.5856]], "relaxed_in": "r²SCAN+U+rVV10 (U = 1.4 eV on Ti)", "starting_structure": "a measured one from the Crystallography Open Database"}, "values": {"sites": {"Ti1": {"Vzz_1e21_V_per_m2": 6.94, "asymmetry": 0.08, "isotope": "49Ti", "quadrupole_coupling_size_MHz": 41.4, "highest_NQR_line_MHz": 8.87}, "Ti2": {"Vzz_1e21_V_per_m2": 7.01, "asymmetry": 0.08, "isotope": "49Ti", "quadrupole_coupling_size_MHz": 41.9, "highest_NQR_line_MHz": 8.97}, "Cl1": {"Vzz_1e21_V_per_m2": -8.06, "asymmetry": 0.34, "Vzz_axis": "at 88° to its shortest bond (to Ti)", "isotope": "35Cl", "quadrupole_coupling_size_MHz": 15.9, "highest_NQR_line_MHz": 8.12}, "Cl2": {"Vzz_1e21_V_per_m2": -5.75, "asymmetry": 0.45, "Vzz_axis": "at 88° to its shortest bond (to Ti)", "isotope": "35Cl", "quadrupole_coupling_size_MHz": 11.4, "highest_NQR_line_MHz": 5.87}, "Cl3": {"Vzz_1e21_V_per_m2": -7.99, "asymmetry": 0.35, "Vzz_axis": "at 88° to its shortest bond (to Ti)", "isotope": "35Cl", "quadrupole_coupling_size_MHz": 15.8, "highest_NQR_line_MHz": 8.05}, "Cl4": {"Vzz_1e21_V_per_m2": -8.07, "asymmetry": 0.35, "Vzz_axis": "at 88° to its shortest bond (to Ti)", "isotope": "35Cl", "quadrupole_coupling_size_MHz": 15.9, "highest_NQR_line_MHz": 8.13}, "Cl5": {"Vzz_1e21_V_per_m2": -8.0, "asymmetry": 0.34, "Vzz_axis": "at 88° to its shortest bond (to Ti)", "isotope": "35Cl", "quadrupole_coupling_size_MHz": 15.8, "highest_NQR_line_MHz": 8.06}, "Cl6": {"Vzz_1e21_V_per_m2": -5.77, "asymmetry": 0.44, "Vzz_axis": "at 88° to its shortest bond (to Ti)", "isotope": "35Cl", "quadrupole_coupling_size_MHz": 11.4, "highest_NQR_line_MHz": 5.88}}}, "ground_state": {"method": "r²SCAN+U+rVV10", "program": "dft", "energy_above_hull_meV_per_atom": 0, "magnetic_order": "ferrimagnetic"}, "notes_on_the_results": {"notes": ["By Löwdin's projections, Cl1's p orbital along the axis of Vzz holds 1.90 electrons, and the two across it 1.77 each on average; Cl4's p orbital along the axis of Vzz holds 1.90 electrons, and the two across it 1.77 each on average; Cl5's p orbital along the axis of Vzz holds 1.90 electrons, and the two across it 1.77 each on average. These counts move charge from anions to cations, so they compare only between sites with like neighbours, and to about 0.03 electron. In our tests an imbalance of under 0.2 electron followed the gradient poorly.", "The remaining notes are on the crystal's structure and ground state.", "The crystal's relaxation began in space group P3_112 with 24 atoms in the primitive cell, and didn't keep that symmetry.", "Its opposed Ti moments are equal, as in an antiferromagnet, and it counts as ferrimagnetic only because no symmetry relates their sites.", "In rougher runs, whose k-points may differ, another magnetic order has nearly the lowest one's energy, and a gap in r²SCAN+U+rVV10 that is about 0.3 eV narrower.", "The electrons with a U may settle in several states, and this is the lowest that a search found in this cell."]}, "run_times": {"this_property": ["r²SCAN+U+rVV10 single point with electric field gradients (24 atoms, 72 k-points, spin-polarised): 2.5 min on 16 vCPUs (AMD EPYC).", "r²SCAN+U+rVV10 single point (24 atoms, 72 k-points, spin-polarised): 2.7 min on 16 vCPUs (AMD EPYC).", "Together these used 82 vCPU-minutes."]}}